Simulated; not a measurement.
{"formula": "Cu8GeS6", "space_group": "Pmn2_1", "property": "spin–orbit splittings at the band edges", "method": {"name": "r²SCAN with spin–orbit coupling", "program": "dft", "known_error": "In our tests on 11 semiconductors with no atom heavier than tellurium, r²SCAN's split-off energies were typically 5% under the measured ones (in Carrier and Wei, arXiv:cond-mat/0403409), while its gaps are usually too narrow, and its spin splittings have had only one test against measurement (Sakano et al., arXiv:1205.3005)."}, "notes": ["The bands, and so the gap, were made self-consistent with spin–orbit coupling, with no atom moved.", "Coordinates of k are in the reciprocal axes of the conventional cell.", "The remaining notes are on the crystal's structure and ground state.", "r²SCAN puts Cu's and Ag's filled d levels too high, so such a compound's gap is typically 0.6 to 1.1 eV too narrow, and can close."], "caution": "Some of these results are doubtful; see the notes after them.", "structure": {"cell": {"a": 7.007, "b": 6.947, "c": 9.765}, "sites": [["Cu", "2a", 0, 0.1096, 0], ["Cu", "2a", 0, 0.1993, 0.4339], ["Cu", "4b", 0.208, 0.6239, 0.8316], ["Cu", "4b", 0.2348, 0.665, 0.1076], ["Cu", "4b", 0.205, 0.0188, 0.2298], ["Ge", "2a", 0, 0.7482, 0.4828], ["S", "2a", 0, 0.2784, 0.2153], ["S", "2a", 0, 0.512, 0.6352], ["S", "2a", 0, 0.7776, 0.9808], ["S", "2a", 0, 1.0043, 0.6155], ["S", "4b", 0.2396, 0.258, 0.8597]], "relaxed_in": "r²SCAN", "starting_structure": "a measured one from the Crystallography Open Database"}, "values": {"r²SCAN_gap_without_the_coupling_eV": 0.99, "r²SCAN_gap_with_the_coupling_eV": 0.98, "valence_top_at": "near k = (0, 0.02, 0)", "conduction_bottom_at": "Γ", "valence_spin_splitting_meV": 7, "valence_spin_splitting_coefficient_α_eV_Å": 0.19, "conduction_spin_splitting_meV": 0, "conduction_spin_splitting_coefficient_α_eV_Å": "under 0.05"}, "ground_state": {"method": "r²SCAN", "program": "dft", "energy_above_hull_meV_per_atom": 71, "magnetic_order": "none"}, "notes_on_the_results": {"notes": ["r²SCAN's gap with the coupling, 0.98 eV, is well under HSE06's with spin–orbit coupling, 1.80, which can make the spin splittings many times too large.", "Without the coupling, neither edge is a threefold level that lies clear of the other bands, so no split-off energy is given.", "Spins at the valence edge: the band's two branches lie 7.1 meV apart. The edge lies 0.019 Å⁻¹ from Γ, where time reversal makes them meet, and 1.3 meV higher than the band there. Near Γ they part by 2αk, with a linear coefficient α of 0.19 eV Å along [0 1 0], 0.05 along [1 0 0], and next to nothing at right angles to both. The spins keep mostly to one axis, along [1 0 0]. Their component along it makes up 93% of their squared length, with each direction of k weighted by its splitting squared. Rashba's pattern makes up 76% of the spins' squared length, with the same weights.", "Spins at the conduction edge: the band's two branches lie within 1 meV of each other. Near Γ they have no splitting that is linear in k, or one with a coefficient under 0.05 eV Å. The fit gives about 0.022, which is too small to be resolved here."]}, "run_times": {"this_property": ["r²SCAN+SOC single point with band energies (30 atoms, 36 k-points, with a search for the band edges over many further k-points): 4.2 min on 16 vCPUs (AMD EPYC)."]}}